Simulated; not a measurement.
{"fragment": "SiF2", "formula": "SiF2", "covered_by": "O*, 12 in the cell, or 10.7 a nm²", "face": "Mo(110)", "about": "Part of a network of reactions for the thermal atomic layer deposition of Mo on itself. The slab was cut from the crystal at rev-vdW-DF2's lattice (a = 3.149 Å), and is 6.7 Å thick, with its lowest 50% of atoms held. In rev-vdW-DF2's tests of this slab with Cl, CO and an adatom, a finer k-mesh than the energies' moved an energy of adsorption by up to 0.03 eV (1.5%), a wider cell (where the site was the same) by 0.02 eV (0.8%), and more held layers by 0.02 eV (0.9%), where the percentages are of those energies' mean size. ", "method": "Plane-wave PAW DFT in our DFT code. rev-vdW-DF2 made the structures and vibrations, from starts that learned potentials proposed, and r²SCAN+rVV10, optB88-vdW and RPBE are single points on those structures. optB88-vdW is close kin to rev-vdW-DF2, so their agreement shows little. RPBE has no dispersion, so it binds large fragments too weakly, to the slab and to each other. A star marks what is adsorbed. Energies are electronic, with no zero-point energy unless they say so. PET-MAD ran with D3 dispersion. The slab is Mo64, with its lowest 32 atoms held, in a cell of 1.12 nm² by 22.5 Å, with a dipole correction. Its k-mesh is 2×2 shifted for structures and 3×3 for energies, which are extrapolated from a Gaussian smearing of 0.2 eV. Each energy had a search for lower electronic states. rev-vdW-DF2's also tested for a magnet, and the other methods have spin only where it found one. In a bond or a structure the slab's atoms are marked (s) and the layer's (l), and z is from the slab's highest atom under the layer alone. Atoms count as bonded within 1.22 times the sum of their covalent radii plus 0.1 Å, and hollows of different stacking aren't told apart. Wavenumbers are with the slab held still, so by the reduced mass the stretch of a bond to one of its atoms is too low, by up to about half where that atom is much the lighter. The layer is held still too, so the stretch of a heavy atom's bond to one of its light atoms can be several times too low. The layer's copies are spectators, and whatever the equation names is added to them. Every structure has that same count, which stay whole on the slab but are arranged anew, and its energy is taken against the layer alone, as its own search arranged it, which needn't be the lowest way. What is added can squeeze the spectators into the rest of a small cell, which can cost more than on a wide face at this coverage. Only a metal atom that is added, bare or in a complex, may bond to spectators, and not if one of its ligands is their like. Any other bond to one counts as another species, and so as another step. Whether such a layer would form, or last at a process's temperature, isn't tested here.", "the_layer_alone_in_rev-vdW-DF2": {"copies_by_their_bonds": {"O to 3 Mo": 11, "O to 4 Mo": 1}}, "known_errors": ["Against 9 binding energies of H, O and small molecules on Ru, Rh and Ir, derived from measurements, the mean absolute error was 0.33 eV (29% of the mean size) in rev-vdW-DF2, 0.49 (43%) in r²SCAN+rVV10, 0.33 (29%) in optB88-vdW and 0.29 (25%) in RPBE. In rev-vdW-DF2, all of them were too strong. RPBE's error is mostly that of NH₃ and two alkanes, which it binds too weakly or not at all. In rev-vdW-DF2, 7 differences between them of over 0.2 eV (0.61 on average) were 25% off, and 100% had the right sign. So rev-vdW-DF2 missed our pass mark (0.2 eV and 25%, with differences under 50% off and 85% right in sign). Trends between faces are barely tested. No measured case had a halogen, a precursor or a large ligand, or was on Mo or a compound.", "That check is of clean faces. Among spectators only two values were checked, water's binding among O on Ru and CO's barrier to burning among O on Rh (with 0.44 of a layer, against the measured 0.5), and the mean absolute error was 0.18 eV (20% of the mean size) in rev-vdW-DF2, 0.33 (37%) in r²SCAN+rVV10, 0.18 (21%) in optB88-vdW and 0.27 (30%) in RPBE. These are too few for a pass.", "A lower arrangement may exist. A fragment that is no step's reactant has seldom had such a start.", "Of 161 random states and tops on covered faces, a search twice as long from another seed found one lower by over 0.1 eV for 29 (18%), by 1.12 eV at most, and only a higher one for 25. It found one for 1 of the 2 that had none.", "In 14 random cases with no spin in the narrower cells, VASP's r²SCAN+rVV10 gave the saddles' heights over their two ends within 0.008 eV of this program's on average (1.0% of their mean size), and 0.04 eV at worst."], "search": "The learned potential PET-MAD relaxed 72 starts, and then 32 changes to the lowest. Some were set aside, as it bonded to a spectator (24 starts). Another learned potential relaxed the lowest again. DFT relaxed 5 of the proposed structures.", "reaction": "SiF2(g) → SiF2*", "its_energy_eV": {"covered": {"rev-vdW-DF2": -1.74, "r²SCAN+rVV10": -2.19, "optB88-vdW": -1.64, "RPBE": -1.13, "range": "1.06 eV, 63% of their mean size (0.55 eV without RPBE)", "signs": "agree"}, "clean": {"rev-vdW-DF2": -2.4, "r²SCAN+rVV10": -2.89, "optB88-vdW": -2.36, "RPBE": -1.92}}, "rise_from_the_clean_face_eV": {"rev-vdW-DF2": 0.66, "r²SCAN+rVV10": 0.7, "optB88-vdW": 0.71, "RPBE": 0.8, "range": "0.14 eV, 20% of their mean size (0.05 eV without RPBE)", "signs": "agree"}, "in_rev-vdW-DF2": {"bonded": "F to 1 Mo; Si to 4 Mo", "bonded_on_the_clean_face": "Si to 3 Mo; F to 1 Mo", "bonds_to_the_slab_Å": {"F1–Mo(s)": [2.42], "Si2–Mo(s)": [2.48, 2.69, 2.73, 3.11]}, "own_bonds_Å": {"F1–Si2": 1.67, "Si2–F3": 1.59}, "bader_charge_e": -0.28, "bader_charges_e": {"F1": -0.84, "Si2": 1.4, "F3": -0.83}, "work_function_eV": {"the_layer_alone": 5.94, "with_it": 6.32}, "wavenumbers_cm-1": "52 93 125 162 190 209 355 687 881", "to_the_nearest_spectators_Å": ["F1–O(l) 2.84", "Si2–O(l) 3.26", "Si2–O(l) 3.39"], "structure_Å": "F1 0.00 0.00 2.18; Si2 1.26 1.05 1.84; F3 1.76 1.38 3.31; Mo(s) -0.03 -0.19 -0.23; Mo(s) -0.82 2.44 -0.02; Mo(s) 2.64 -0.06 -0.19; Mo(s) 1.83 2.47 -0.11; O(l) -2.20 1.42 1.06; O(l) 2.20 4.08 1.12; O(l) 3.88 -0.96 1.08"}, "run_times": ["a search for a fragment's layers with the learned potential PET-MAD (89 atoms): 1,288 s on 16 vCPUs (AMD EPYC).", "anneals by molecular dynamics, and relaxations with a learned potential, and not DFT (76 atoms): 125 s on one shared H100.", "relaxations with a learned potential, and not DFT, 2 runs (76 to 79 atoms): 1 to 2 s each on one shared H100.", "rev-vdW-DF2 relaxation of a slab in our DFT code, 10 runs (76 to 79 atoms): 40 to 141 s each on 16 vCPUs (AMD EPYC, Intel Xeon).", "rev-vdW-DF2 single point on a slab in our DFT code, with a search for lower electronic states, 3 runs (76 to 79 atoms): 17 to 356 s each on 16 vCPUs (AMD EPYC).", "a search for a fragment's poses with the learned potential PET-MAD (67 atoms): 122 s on 16 vCPUs (AMD EPYC).", "a search for a fragment's poses among spectators with the learned potential PET-MAD (79 atoms): 270 s on 16 vCPUs (AMD EPYC).", "r²SCAN+rVV10 single point on a slab in our DFT code, with a search for lower electronic states, 2 runs (76 to 79 atoms): 117 to 171 s each on 16 vCPUs (AMD EPYC).", "optB88-vdW single point on a slab in our DFT code, with a search for lower electronic states, 2 runs (76 to 79 atoms): 35 to 188 s each on 16 vCPUs (AMD EPYC, Intel Xeon).", "RPBE single point on a slab in our DFT code, with a search for lower electronic states, 2 runs (76 to 79 atoms): 31 to 46 s each on 16 vCPUs (AMD EPYC).", "rev-vdW-DF2 force constants of an adsorbate by finite differences in our DFT code (79 atoms): 341 s on 16 vCPUs (Intel Xeon)."]}